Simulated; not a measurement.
{"formula": "V2Fe4Al3", "space_group": "P-3m1", "property": "relaxed structure and formation energy", "method": {"name": "r²SCAN", "program": "dft", "known_error": "On magnetic metals in our tests, it missed measured formation enthalpies by 0.08 eV per atom and volumes by 2% on average. Its competing phases and elements may have used any of our builds. Put on one zero, their energies agreed within 0.13 meV per atom in nine of ten, but about one magnetic run in fifty ended in another state."}, "notes": ["A learned potential took the relaxation's first steps, and DFT finished it. No distortion of lower symmetry was looked for, except any that an order of spins or orbitals brings, so the crystal may be unstable against one.", "The hull is built from a list of measured and predicted phases of these elements, in the same method. Most of those were relaxed by a learned potential and then loosely by DFT, which in a few left the potential's cell as it was.", "In our tests the cohesive energies of 22 transition metals missed by 0.4 eV per atom on average, and a compound carries its elements' errors in proportion.", "The states at the Fermi level are averaged over about 0.1 eV.", "A label such as Fe1 counts that element's sites, in the structure's order.", "The formation energy is relative to bcc V, ferromagnetic bcc Fe and fcc Al.", "Our list of phases has no other structure of this formula, so none was compared.", "r²SCAN puts the magnetic metals Cr, Fe and Co too low in energy beside many of their compounds, so one that has been made can seem unstable, most of all where that element is among its competing phases. In our tests, the formation energies of CoSb, Co₂P, Zr₂Co, HfCo₂, FeGe, FeSi and Cr₃Si lay about 0.1 to 0.2 eV per atom above measured ones, but those of Pt's alloys with Cr or Fe (CrPt₃, FePt, FePt₃ and Fe₃Pt) lay about as far below.", "r²SCAN can give a metal moments that are too large, or that the real one lacks, and can choose the wrong order."], "caution": "Some of these results are doubtful; see the notes after them.", "values": {"formation_energy_eV_per_atom": -0.236, "energy_above_hull_meV_per_atom": 35, "cohesive_energy_eV_per_atom": 4.54, "band_gap_eV": 0.0, "states_at_fermi_level_per_eV_per_atom": 0.46, "unenhanced_sommerfeld_coefficient_mJ_per_K2_per_mol_of_atoms": 1.09, "density_g_per_cm3": 6.06, "volume_Å3_per_atom": 12.36, "magnetic_order": "antiferromagnetic", "kind_of_order_is_decided_in_this_method": true, "net_moment_μB_per_formula_unit": 0.0, "dimensions_of_bonding": 3, "is_polar": false, "nearest_neighbours_Å": {"V–Fe": 2.41, "Fe–Fe": 2.44, "Fe–Al": 2.45}, "neighbours": {"V": "7 Fe (1 at 2.41, 3 at 2.50 and 3 at 2.57 Å) and 7 Al (1 at 2.73, 3 at 2.87 and 3 at 2.90 Å)", "Fe1": "1 Fe at 2.44 Å, 7 Al (3 at 2.47, 1 at 2.57 and 3 at 2.96 Å) and 3 V at 2.57 Å", "Fe2": "4 V (1 at 2.41 and 3 at 2.50 Å), 4 Al (1 at 2.45 and 3 at 2.51 Å) and 6 Fe (3 at 2.88 and 3 at 2.96 Å)", "Al1": "8 Fe (6 at 2.51 and 2 at 2.57 Å) and 6 V at 2.87 Å", "Al2": "7 Fe (1 at 2.45, 3 at 2.47 and 3 at 2.96 Å), 3 Al at 2.61 Å and 4 V (1 at 2.73 and 3 at 2.90 Å)"}, "shortest_distances_of_other_pairs_Å": {"V–V": 3.99}, "lowest_mixture_of_other_formulas": [{"formula": "Fe2VAl", "space_group": "Fm-3m", "share_of_atoms": 0.741, "formation_energy_eV_per_atom": -0.264, "structure_is_from": "the Materials Project"}, {"formula": "VAl3", "space_group": "I4/mmm", "share_of_atoms": 0.148, "formation_energy_eV_per_atom": -0.336, "structure_is_from": "the Materials Project"}, {"formula": "Fe2Al", "space_group": "P-3m1", "share_of_atoms": 0.111, "formation_energy_eV_per_atom": -0.227, "structure_is_from": "Alexandria"}], "energy_above_that_mixture_meV_per_atom": 35}, "structure": {"cell": {"a": 4.114, "c": 7.59}, "sites": [["V", "2d", "1/3", "2/3", 0.2112], ["Fe", "2c", 0, 0, 0.339], ["Fe", "2d", "1/3", "2/3", 0.8932], ["Al", "1a", 0, 0, 0], ["Al", "2d", "1/3", "2/3", 0.5707]], "relaxed_in": "r²SCAN", "before_relaxation": {"source": "a calculated one from the Alexandria database", "space_group": "P-3m1", "cell": {"a": 4.048, "c": 7.601}, "sites": [["V", "2d", "1/3", "2/3", 0.2139], ["Fe", "2c", 0, 0, 0.3272], ["Fe", "2d", "1/3", "2/3", 0.8937], ["Al", "1a", 0, 0, 0], ["Al", "2d", "1/3", "2/3", 0.5723]]}}, "notes_on_the_results": {"notes": ["In its magnetic order, a distortion strains the crystal by up to 1.0% and shifts atoms by up to 0.01 Å, which is averaged out in the structure that is given."]}, "run_times": {"relaxation_and_ground_state": ["The learned potential PET-OMat, first guess at the structure, which DFT may not use (9 atoms): 8 s on 4 vCPUs (Intel Xeon).", "r²SCAN single point, 4 runs (9 atoms, spin-polarised): from 70 s (450 k-points, light settings) to 4.1 min (108 k-points) on 4 vCPUs (Intel Xeon), summing to 8.1 min.", "r²SCAN relaxation, 4 runs (spin-polarised): from 13 s (9 atoms, 375 k-points, 6 steps) to 49 s (9 atoms, 405 k-points, 12 steps) on 16 vCPUs, summing to 1.9 min.", "r²SCAN single point, 12 runs (9 atoms): from 16 s (108 k-points, spin-polarised) to 1.9 min (450 k-points, spin-polarised, light settings) on 4 vCPUs (Intel Xeon), summing to 8.0 min.", "r²SCAN single point, 16 runs (spin-polarised): from 7 s (18 atoms, 225 k-points, light settings) to 33 s (18 atoms, 288 k-points, light settings) on 16 vCPUs, summing to 4.3 min.", "r²SCAN single point with band energies (18 atoms, 384 k-points, bands at 282 k-points, spin-polarised): 35 s on 16 vCPUs (AMD EPYC).", "Together these used 2.9 vCPU-hours."]}}